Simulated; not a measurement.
{"formula": "Ca5Al2Sb", "space_group": "I4/mcm", "property": "magnetic ground state among collinear orders", "method": {"name": "r²SCAN", "program": "dft", "known_error": "On metals with no moment on V to Ni or in an f shell in our tests, it told rightly whether a magnet has a net moment or is an antiferromagnet in 4 of 7, gave moments to 7 of 18 that have no magnetic order, and made weak magnets' moments several times too large. Its competing phases and elements may have used any of our builds. Put on one zero, their energies agreed within 0.13 meV per atom in nine of ten, but about one magnetic run in fifty ended in another state."}, "notes": ["The moments are spins alone, and a site's is that within a sphere whose radius is about 0.4 of its atom's shortest bond.", "A label such as Ca1 counts that element's sites, in the structure's order.", "The values with spin–orbit coupling rest on a further run, with no atom moved and the spins started along c. All the others leave it out.", "The polarisation is averaged over about 0.1 eV."], "caution": "Some of these results are doubtful; see the notes after them.", "structure": {"cell": {"a": 8.199, "c": 14.563}, "sites": [["Ca", "4c", 0, 0, 0], ["Ca", "16l", 0.1743, 0.6743, 0.1416], ["Al", "8h", 0.3871, 0.8871, 0], ["Sb", "4a", 0, 0, 0.25]], "relaxed_in": "r²SCAN", "starting_structure": "a calculated one from the Alexandria database"}, "values": {"magnetic_order": "ferromagnetic", "kind_of_order_is_decided_in_this_method": false, "net_moment_μB_per_formula_unit": 1.87, "magnetisation_T": 0.089, "site_moments_μB": {"Ca1": 0.06, "Ca2": 0.09, "Al": 0.07, "Sb": 0.06}, "spin_polarisation_at_fermi_level_percent": 11, "with_spin_orbit": {"net_spin_moment_μB_per_formula_unit": 1.84}, "without_it_on_the_same_k_points": {"net_spin_moment_μB_per_formula_unit": 1.84}, "list_of_orders": [{"order": "parallel spins", "energy_meV_per_magnetic_atom": -0.6}, {"order": "no moments", "energy_meV_per_magnetic_atom": 8.2}]}, "ground_state": {"method": "r²SCAN", "program": "dft", "energy_above_hull_meV_per_atom": 38}, "notes_on_the_results": {"notes": ["By their coarse meshes of k-points, the list's energies can be several meV off.", "The magnetic order is undecided, since the lowest states are too close to rank with confidence. One of them has a net moment of 0.8 μB per formula unit, and the values are for another. DFT often gives a metal weak moments that the real one lacks, so this one's may not be real.", "This is the lowest state found from seven collinear starts. The list's distances and energies, per Ca or Al or Sb atom, are from rougher runs with fewer k-points, on the structure relaxed from parallel spins. With the full k-points, and relaxed only where that promised a gain, the best other state lies 7.6 meV per Ca or Al or Sb atom higher."]}}